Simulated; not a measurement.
{"fragment": "SiH3Cl", "formula": "SiH3Cl", "covered_by": "Si*, 18 in the cell, or 15.6 a nm²", "face": "NiSi₂(111)", "about": "Part of a network of reactions for the thermal atomic layer deposition of NiSi2 on itself. The slab was cut from the crystal at rev-vdW-DF2's lattice (a = 5.437 Å), and is 10.9 Å thick, with its lowest 50% of atoms held and Si outermost. In rev-vdW-DF2 it had the lowest surface energy of 18 endings of 9 low-index faces that aren't polar, each in its smallest cell, at chemical potentials midway between those of the film's equilibria with its two neighbouring solids. In rev-vdW-DF2's tests of this slab with Cl, CO and an adatom, a finer k-mesh than the energies' moved an energy of adsorption by up to 0.02 eV (2.5%), a wider cell (where the site was the same) by 0.009 eV (1.1%), and more held layers by 0.01 eV (1.2%), where the percentages are of those energies' mean size.", "method": "Plane-wave PAW DFT in our DFT code. rev-vdW-DF2 made the structures and vibrations, from starts that learned potentials proposed, and r²SCAN+rVV10, optB88-vdW and RPBE are single points on those structures. optB88-vdW is close kin to rev-vdW-DF2, so their agreement shows little. RPBE has no dispersion, so it binds large fragments too weakly, to the slab and to each other. A star marks what is adsorbed. Energies are electronic, with no zero-point energy unless they say so. PET-MAD ran with D3 dispersion. The slab is Ni36Si72, with its lowest 54 atoms held, in a cell of 1.15 nm² by 32.5 Å, with a dipole correction. Its k-mesh is 2×2 shifted for structures and 3×3 shifted for energies, which are extrapolated from a Gaussian smearing of 0.2 eV. Each energy had a search for lower electronic states. rev-vdW-DF2's also tested for a magnet, and the other methods have spin only where it found one. In a bond or a structure the slab's atoms are marked (s) and the layer's (l), and z is from the slab's highest atom under the layer alone. Atoms count as bonded within 1.22 times the sum of their covalent radii plus 0.1 Å, and hollows of different stacking aren't told apart. Wavenumbers are with the slab held still, so by the reduced mass the stretch of a bond to one of its atoms is too low, by up to about half where that atom is much the lighter. The layer is held still too, so the stretch of a heavy atom's bond to one of its light atoms can be several times too low. The layer serves as the surface. Its atoms stay near their places in the lowest arrangement found in which all touch the slab, and none of the slab's moves by over about 1.8 Å. Each energy is taken against that layer alone. Whatever the equation names is added to the whole layer. Whether such a layer would form, or last at a process's temperature, isn't tested here.", "the_layer_alone_in_rev-vdW-DF2": {"copies_by_their_bonds": {"Si to 1 Ni and 3 Si": 9, "Si to 1 Si": 9}, "contacts_of_bonding_length_between_copies": {"Si–Si": 27}}, "known_errors": ["Against 9 binding energies of H, O and small molecules on Ru, Rh and Ir, derived from measurements, the mean absolute error was 0.33 eV (29% of the mean size) in rev-vdW-DF2, 0.49 (43%) in r²SCAN+rVV10, 0.33 (29%) in optB88-vdW and 0.29 (25%) in RPBE. In rev-vdW-DF2, all of them were too strong. RPBE's error is mostly that of NH₃ and two alkanes, which it binds too weakly or not at all. In rev-vdW-DF2, 7 differences between them of over 0.2 eV (0.61 on average) were 25% off, and 100% had the right sign. So rev-vdW-DF2 missed our pass mark (0.2 eV and 25%, with differences under 50% off and 85% right in sign). Trends between faces are barely tested. No measured case had a halogen, a precursor or a large ligand, or was on Mo or a compound.", "That check is of clean faces. Among spectators only two values were checked, water's binding among O on Ru and CO's barrier to burning among O on Rh (with 0.44 of a layer, against the measured 0.5), and the mean absolute error was 0.18 eV (20% of the mean size) in rev-vdW-DF2, 0.33 (37%) in r²SCAN+rVV10, 0.18 (21%) in optB88-vdW and 0.27 (30%) in RPBE. These are too few for a pass.", "A lower arrangement may exist. A fragment that is no step's reactant has seldom had such a start.", "Of 161 random states and tops on covered faces, a search twice as long from another seed found one lower by over 0.1 eV for 29 (18%), by 1.12 eV at most, and only a higher one for 25. It found one for 1 of the 2 that had none.", "In 14 random cases with no spin in the narrower cells, VASP's r²SCAN+rVV10 gave the saddles' heights over their two ends within 0.008 eV of this program's on average (1.0% of their mean size), and 0.04 eV at worst."], "search": "The learned potential PET-MAD relaxed 40 starts, and then 16 changes to the lowest. The starts brought the free molecule down onto the layer, so a lower form may lie behind a barrier. Another learned potential relaxed the lowest again, with more starts. DFT relaxed 5 of the proposed structures.", "reaction": "SiH3Cl(g) → SiH3Cl*", "its_energy_eV": {"covered": {"rev-vdW-DF2": -0.26, "r²SCAN+rVV10": -0.27, "optB88-vdW": -0.32, "RPBE": 0.16, "range": "0.48 eV, 190% of their mean size (0.06 eV without RPBE)", "signs": "differ, but only by RPBE's"}, "clean": {"rev-vdW-DF2": -0.29, "r²SCAN+rVV10": -0.3, "optB88-vdW": -0.36, "RPBE": 0.15}}, "rise_from_the_clean_face_eV": {"rev-vdW-DF2": 0.03, "r²SCAN+rVV10": 0.03, "optB88-vdW": 0.04, "RPBE": 0.01, "range": "0.03 eV, of values near zero (0.01 eV without RPBE)", "signs": "too near zero to tell"}, "in_rev-vdW-DF2": {"bonded": "no bond to the slab", "bonded_on_the_clean_face": "no bond to the slab", "bonds_to_the_slab_Å": "none, and the nearest contact is 3.42 Å", "own_bonds_Å": {"Si1–H2": 1.49, "Si1–H3": 1.49, "Si1–H4": 1.49, "Si1–Cl5": 2.08}, "bader_charge_e": -0.04, "bader_charges_e": {"Si1": 2.68, "H2": -0.65, "H3": -0.65, "H4": -0.64, "Cl5": -0.77}, "work_function_eV": {"the_layer_alone": 4.77, "with_it": 4.59}, "wavenumbers_cm-1": "19 27 38 45 55 97 509 627 630 897 910 915 2166 2181 2192", "structure_Å": "Si1 0.00 0.00 6.13; H2 -0.11 1.35 5.52; H3 1.12 -0.76 5.51; H4 0.16 0.09 7.60; Cl5 -1.76 -1.03 5.74"}, "run_times": ["a search for a fragment's layers with the learned potential PET-MAD (129 atoms): 3,088 s on 16 vCPUs (AMD EPYC).", "anneals by molecular dynamics, and relaxations with a learned potential, and not DFT (126 atoms): 99 s on one shared H100.", "relaxations with a learned potential, and not DFT, 2 runs (126 to 131 atoms): 1 to 7 s each on one shared H100.", "rev-vdW-DF2 relaxation of a slab in our DFT code, 6 runs (126 to 131 atoms): 89 to 666 s each on 16 vCPUs (AMD EPYC, Intel Xeon).", "rev-vdW-DF2 single point on a slab in our DFT code, with a search for lower electronic states, 4 runs (126 to 131 atoms): 61 to 1,059 s each on 16 vCPUs (AMD EPYC, Intel Xeon).", "a search for a fragment's poses with the learned potential PET-MAD (131 atoms): 320 s on 16 vCPUs (AMD EPYC).", "r²SCAN+rVV10 single point on a slab in our DFT code, with a search for lower electronic states, 2 runs (126 to 131 atoms): 209 to 257 s each on 16 vCPUs (AMD EPYC).", "optB88-vdW single point on a slab in our DFT code, with a search for lower electronic states, 2 runs (126 to 131 atoms): 103 to 178 s each on 16 vCPUs (Intel Xeon).", "RPBE single point on a slab in our DFT code, with a search for lower electronic states, 2 runs (126 to 131 atoms): 45 to 75 s each on 16 vCPUs (AMD EPYC, Intel Xeon).", "rev-vdW-DF2 force constants of an adsorbate by finite differences in our DFT code (131 atoms): 747 s on 16 vCPUs (AMD EPYC)."]}